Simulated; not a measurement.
{"formula": "YNiIrSi2", "space_group": "I-4m2", "property": "Mössbauer parameters", "of": {"nucleus": "193Ir"}, "method": {"name": "r²SCAN", "program": "dft", "known_error": "These runs use the DFT code's usual PAW data, as the ground state did."}, "notes": ["The hyperfine field rests on the calculated magnetic order, leaves out its orbital and dipolar parts, which can be as large, and isn't given as a value. It has hardly been tested at this nucleus, and may be several times off.", "Spin–orbit coupling is left out, which can move the gradients at and beside Ir. In our tests it moved some heavy elements' by next to nothing, and Bi's in Bi₂Se₃ by over half.", "The gradients are those of the magnetic state, whose order, uneven filling of the orbitals or slight distortion can give a site a gradient or an asymmetry that the structure's symmetry forbids."], "caution": "The crystal's structure or ground state is in some doubt; see the notes after the results.", "structure": {"cell": {"a": 3.975, "c": 9.921}, "sites": [["Y", "2a", 0, 0, 0], ["Ni", "2c", 0, 0.5, 0.25], ["Ir", "2d", 0, 0.5, 0.75], ["Si", "4e", 0, 0, 0.3782]], "relaxed_in": "r²SCAN", "starting_structure": "a calculated one from the Open Quantum Materials Database"}, "values": {"sites": {"Ir": {"isomer_shift_mm_per_s": 0.45, "quadrupole_splitting_mm_per_s": -1.7, "Vzz_1e21_V_per_m2": -11.0, "asymmetry": 0, "Vzz_axis": "along c", "contact_hyperfine_field_T": null}}}, "ground_state": {"method": "r²SCAN", "program": "dft", "energy_above_hull_meV_per_atom": 35, "magnetic_order": "antiferromagnetic"}, "notes_on_the_results": {"notes": ["The parameters are for atoms at rest. Velocities are for the γ ray of 73 keV. The splitting has the sign of eQVzz, for the ground level's tabulated quadrupole moment Q of +751 mb (Stone, IAEA, INDC(NDS)-0833, 2021).", "At Ir the calculation gives a contact hyperfine field of size 35.5 T.", "By Löwdin's projections in the DFT code, Ir's d orbitals hold 8.15 electrons, and dxy + dx²−y² − (dxz + dyz)/2 − dz² is −0.08, with z along the axis of Vzz. These counts move charge from anions to cations, so they compare only between sites with like neighbours, and to about 0.03 electron. A positive imbalance makes Vzz more positive, but uneven p orbitals, which aren't counted, often outweigh it.", "The isomer shift is against Ir metal, from the density at the nucleus by a straight line that is fitted to the measured shifts of 7 sites. So few sites make the known error itself unsure, and five of them are complex ions, which we calculated in salts of our own choice.", "The remaining notes are on the crystal's structure and ground state.", "DFT often gives a metal weak moments that the real one lacks, so this one's may not be real."]}, "run_times": {"this_property": ["r²SCAN single point with electric field gradients (10 atoms, 2,560 k-points, spin-polarised): 94 s on 16 vCPUs (Intel Xeon).", "r²SCAN single point with electric field gradients on a coarser k-mesh as a check (10 atoms, 1,152 k-points, spin-polarised): 2.5 min on 4 vCPUs (Intel Xeon).", "r²SCAN single point (10 atoms, 600 k-points, spin-polarised): 37 s on 16 vCPUs (AMD EPYC).", "Together these used 45 vCPU-minutes."]}}